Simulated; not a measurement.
{"film": "amorphous In–Ga–Zn oxide (In:Ga:Zn = 10:1:1)", "defect": "one added H", "method": "Plane-wave PAW DFT in VASP 6.6.1, with the potentials In_d, Ga_d_GW, Zn, O and H, at 450 eV, in a periodic amorphous cell of about 72 metal atoms, made self-consistent at the one k-point (¼, ¼, ¼). Each run begins with a rough one in PBEsol, which in a charged cell gives a BRMIX warning, as it starts from neutral atoms. Every run is a single point at a structure that r²SCAN relaxed in our DFT code, in a cell that a learned potential had quenched. A defect's structure is a minimum from a search about one site. It needn't be the lowest there, nor its charge the stable one. The cell has one defect for about 100 O, and a uniform background cancels any charge. Its O are matched to the perfect film's by the least movement, which also names any vacant site, and a distance from the defect is from the nearest of that site and its H. The O K edge is the absorption of X-rays by one O's 1s electron, in the dipole approximation, as the mean of three polarisations. The cell is made self-consistent, without spin, with a whole 1s electron or half of one taken from that O and from the cell, in the meta-GGA r²SCAN or LAK. With that density held, the empty levels are found at four special k-points. A line's energy is its level, plus the cost in total energy of the whole hole in the same functional, plus one constant for each method, which puts crystalline ZnO's highest peak at 537.6 eV, the median of seven published spectra, which span 1.1 eV. Lines are Gaussians, 1 eV wide at half height, and there are no vibrations or excitations of a second electron. Everything is for 528 to 548 eV. The edge is where the cross-section first reaches 0.25 Mb, the mean energy is weighted by it, and a peak is a maximum that stands out by 3% of the highest. An initial-state shift is the depth of r²SCAN's 1s level with no hole, less the mean in the perfect cell. For that, the levels of the half of the atoms that lie furthest from the defect are aligned with the perfect cell's. The O is the hydroxyl's, or at a vacancy the one within 4 Å whose level the vacancy changes most, up or down. It's compared with the O at the same site of the perfect film. A film's spectrum would be the mean over all its O. The initial-state shifts aren't corrected for the charged defect's periodic images or background. In, Ga and Zn count as bonded to O within 2.65, 2.35 and 2.5 Å, and to H within 2.45, 2.2 and 2.25, and H to O within 1.3.", "film's_making": "The film is modelled by 7 cubic, periodic and stoichiometric cells of 177 atoms, with no surface and no hydrogen of their own. A learned potential cooled each from a melt, at 30 K/ps from 1,900 to 700 K, at no pressure. Most compositions were cooled more slowly, but those like this one then tend to crystallise. 1 more of this film's cells was dropped for beginning to crystallise. r²SCAN relaxed the cells to zero pressure, though a cube keeps a shear stress of about 1 GPa, and aged them: it put a vacancy (neutral, and +2) or a proton at each O, or a hydride beside each metal atom, relaxed, undid that and relaxed again, and kept any form that was over 0.04 eV lower with no O–O or metal–metal bond. A wider search can still find lower ones. A sputtered or ALD film isn't made so, and its structure may differ.", "known_errors": "At three sites in r²SCAN with a whole hole, a 3×3×3 mesh in place of the four k-points changed the cross-section by 1% on average, and moved the edge and peaks by at most 0.1 eV, though a faint peak can come or go. No larger cell was tried, and no second code has repeated a spectrum.", "lab_check": "Six measured peaks of crystalline β-Ga₂O₃, In₂O₃ and Mg(OH)₂ were compared with our nearest ones. On the scale that we had fixed beforehand, from the highest peaks of ZnO and MgO, r²SCAN's with a whole hole were 1.0 eV off on average, or 30% of the peaks' spacing, which misses our bar of 15%. That matched different peaks of MgO, so after seeing the spectra we set the scale here on ZnO alone. On it the miss is 0.5 eV (15%) with a whole hole in either functional, which is no fresh test. Half a hole does as well on the oxides, but gives no separate first peak in the hydroxide. The heights weren't checked, and we found no measured spectrum of a film like these or of a defect.", "series": "O K edges: added H atoms in amorphous In–Ga–Zn oxide (In:Ga:Zn = 10:1:1)", "cell": {"name": "cell 4, site 130", "atoms_with_no_defect": "In60 Ga6 Zn6 O105", "side_Å": 13.36, "film's_density_g/cm³": 6.57}, "charge": "+1", "hydrogen_is": "a hydroxyl", "atoms_within_4_Å_of_the_defect_or_described_below,_by_their_numbers_in_this_cell,_xyz_in_Å": "H 177: 0.00 0.00 0.00; O 142: -0.88 0.41 -0.06; O 118: 2.06 -0.38 0.71; In 26: -1.57 0.86 1.88; In 14: -2.14 -0.67 -1.39; Ga 64: 1.80 1.15 1.64; O 150: -0.33 -0.96 -2.54; O 88: 0.35 0.70 2.73; O 75: -1.29 -2.57 -0.47; O 130: 1.28 2.60 0.59; In 54: 2.74 -0.88 -1.21; Zn 67: 0.43 0.72 -3.12; O 163: 2.26 0.83 -2.24; In 2: 0.52 -2.81 -1.74; O 152: -1.72 2.88 0.60; O 128: -1.73 -1.15 2.75; In 20: -1.73 2.62 -1.43; O 108: 2.14 -2.81 -0.23; In 30: -1.49 -2.93 1.60; O 127: 0.07 2.66 -2.51; In 13: 1.99 2.78 -1.48; O 171: -2.57 1.15 -2.46; In 56: 2.45 -2.29 1.81; O 92: 0.50 -2.81 2.56", "O": "atom 142", "is": "a hydroxyl's O", "neighbours_(and_how_many_O_each_metal_has)": "In at 2.11 Å (6 O), In at 2.13 Å (6 O); H at 0.973 Å", "from_the_defect_Å": 0.97, "in_the_perfect_film": "In at 2.01 Å (6 O), In at 2.05 Å (6 O), In at 2.22 Å (5 O)", "moved_from_there_Å": 0.39, "initial-state_shift_in_r²SCAN_eV": 1.2, "of_which_the_change_from_the_perfect_film_eV": 1.43, "absorption_in_the_perfect_film": {"cross-section_in_Mb_at_every_0.5_eV_from_528_eV": {"r²SCAN, whole hole": "0.00 0.00 0.00 0.01 0.03 0.08 0.19 0.36 0.60 0.89 1.04 0.90 0.79 0.71 0.61 0.61 0.63 0.63 0.60 0.54 0.50 0.52 0.53 0.51 0.48 0.44 0.45 0.46 0.42 0.38 0.34 0.31 0.29 0.31 0.33 0.36 0.41 0.45 0.43 0.42 0.45", "r²SCAN, half a hole": "0.00 0.00 0.01 0.02 0.06 0.12 0.21 0.35 0.58 0.85 1.00 1.03 1.03 0.85 0.74 0.75 0.78 0.81 0.76 0.65 0.63 0.64 0.62 0.60 0.56 0.58 0.62 0.59 0.51 0.44 0.39 0.35 0.34 0.35 0.37 0.40 0.46 0.47 0.45 0.49 0.51", "LAK, whole hole": "0.00 0.00 0.00 0.01 0.03 0.09 0.20 0.37 0.59 0.86 0.99 0.87 0.77 0.72 0.65 0.63 0.62 0.61 0.58 0.52 0.48 0.49 0.50 0.48 0.45 0.42 0.42 0.42 0.40 0.37 0.34 0.31 0.30 0.30 0.33 0.37 0.42 0.44 0.43 0.42 0.45"}, "peaks_in_eV_(and_Mb)": {"r²SCAN, whole hole": "533.0 (1.04), 536.1 (0.63), 538.8 (0.53), 546.5 (0.45)", "r²SCAN, half a hole": "533.8 (1.05), 536.5 (0.81), 541.0 (0.62)", "LAK, whole hole": "532.9 (0.99)"}, "edge_eV": {"r²SCAN, whole hole": 531.19, "r²SCAN, half a hole": 531.17, "LAK, whole hole": 531.17}, "mean_energy_eV": {"r²SCAN, whole hole": 538.29, "r²SCAN, half a hole": 538.34, "LAK, whole hole": 538.28}}, "absorption_with_the_defect": {"cross-section_in_Mb_at_every_0.5_eV_from_528_eV": {"r²SCAN, whole hole": "0.00 0.00 0.00 0.00 0.00 0.00 0.00 0.00 0.01 0.03 0.09 0.21 0.44 0.76 1.11 1.34 1.38 1.29 1.02 0.82 0.79 0.76 0.73 0.72 0.68 0.66 0.61 0.52 0.45 0.38 0.35 0.39 0.40 0.37 0.36 0.35 0.32 0.32 0.32 0.33 0.36", "r²SCAN, half a hole": "0.00 0.00 0.00 0.00 0.00 0.00 0.00 0.00 0.02 0.05 0.11 0.19 0.33 0.55 0.74 0.79 0.87 1.03 1.09 1.11 1.09 1.01 1.02 0.98 0.93 0.91 0.84 0.74 0.60 0.51 0.54 0.54 0.49 0.46 0.45 0.40 0.37 0.36 0.36 0.37 0.40", "LAK, whole hole": "0.00 0.00 0.00 0.00 0.00 0.00 0.00 0.00 0.01 0.03 0.09 0.20 0.41 0.75 1.13 1.42 1.43 1.26 1.00 0.79 0.75 0.73 0.70 0.69 0.67 0.64 0.61 0.51 0.43 0.38 0.34 0.36 0.38 0.38 0.37 0.36 0.33 0.31 0.31 0.32 0.35"}, "peaks_in_eV_(and_Mb)": {"r²SCAN, whole hole": "535.9 (1.38), 543.8 (0.41)", "r²SCAN, half a hole": "537.6 (1.11), 543.3 (0.55)", "LAK, whole hole": "535.7 (1.46), 544.0 (0.38)"}, "edge_eV": {"r²SCAN, whole hole": 533.61, "r²SCAN, half a hole": 533.74, "LAK, whole hole": 533.65}, "mean_energy_eV": {"r²SCAN, whole hole": 539.11, "r²SCAN, half a hole": 539.77, "LAK, whole hole": 539.08}}, "change_from_the_perfect_film_eV": {"edge": {"r²SCAN, whole hole": 2.41, "r²SCAN, half a hole": 2.58, "LAK, whole hole": 2.48}, "mean energy": {"r²SCAN, whole hole": 0.82, "r²SCAN, half a hole": 1.42, "LAK, whole hole": 0.8}}, "run_times": ["r²SCAN ground state, with core levels and field gradients, in VASP, 2 runs (177 to 178 atoms): 513 to 661 s each on 16 vCPUs (Intel Xeon).", "r²SCAN single point with a core hole, and its absorption at that density, in VASP, 2 runs (177 to 178 atoms): 1,991 to 2,527 s each on 16 vCPUs (AMD EPYC, Intel Xeon).", "r²SCAN single point with half a core hole, and its absorption at that density, in VASP, 2 runs (177 to 178 atoms): 2,366 to 2,847 s each on 16 vCPUs (AMD EPYC).", "LAK single point with a core hole, and its absorption at that density, in VASP, 2 runs (177 to 178 atoms): 2,306 to 2,649 s each on 16 vCPUs (Intel Xeon).", "LAK ground state, with core levels and field gradients, in VASP, 2 runs (177 to 178 atoms): 839 to 1,038 s each on 16 vCPUs (AMD EPYC)."]}